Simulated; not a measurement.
{"formula": "Ca5C4S", "space_group": "Cm", "property": "orbital make-up of the electronic states", "method": {"name": "r²SCAN, with Löwdin's projections of the states", "program": "our DFT code", "known_error": "In our tests on 61 crystals, our DFT code and VASP agreed within 0.05 eV on a centre and 1 point on a share nine times in ten, but another choice of orbitals often changes a share by 10 to 60% of itself, and typically moves a centre by 0.1 eV, or by 0.3 for an early metal's d and 0.7 for a metal's p."}, "notes": ["Our DFT code projects the states on free atoms' orbitals, made orthogonal by Löwdin's method, and our own script averages over energy, so counts and shares are approximate.", "A shell's centre is the mean energy of the middle 80% of its filled states, over all its element's atoms, and its marks are the means around their 10% and 90% points. Its count includes its share of the bonds, so a formally empty shell has one too.", "Energies are from the Fermi level, and states are counted down to −17 eV. A shell may have gaps between its marks, so its centre is a mean and needn't be a level. Weight in a distant band can pull a mark far out, and the centre too.", "Densities of states are of both spins, and are converged to about 5%, except beside narrow peaks and in dips. Those at the Fermi level are averaged over about 0.1 eV, so beside a steep edge they take in its tail.", "The rest of the states lies in shells that aren't named, such as most elements' outer s, or in no orbital, as between the atoms. Most metals' empty p shells aren't projected on, so their neighbours' counts and shares take in part of that weight.", "The empty d shell of Ca is projected on for the shares, and not for the counts.", "The d shell of Ca is wide enough to take in part of the neighbours' states, so its weight at the Fermi level can be too high."], "caution": "The crystal's structure or ground state is in some doubt; see the notes after the results.", "structure": {"cell": {"a": 13.11, "b": 3.827, "c": 9.918, "beta": 114.17}, "sites": [["Ca", "2a", 0, 0, 0], ["Ca", "2a", 0.1712, 0, 0.7862], ["Ca", "2a", 0.3761, 0, 0.5706], ["Ca", "2a", 0.5923, 0, 0.3814], ["Ca", "2a", 0.7932, 0, 0.1644], ["C", "2a", 0.3498, 0, 0.0112], ["C", "2a", 0.4318, 0, 0.1372], ["C", "2a", 0.5335, 0, 0.815], ["C", "2a", 0.6192, 0, 0.9374], ["S", "2a", 0.2, 0, 0.2883]], "relaxed_in": "r²SCAN", "starting_structure": "a calculated one from the Open Quantum Materials Database"}, "values": {"filled_shells": {"C 2p": {"electrons_per_atom": 3.4, "centre_eV": null, "lower_mark_eV": null, "upper_mark_eV": -2.7}, "S 3p": {"electrons_per_atom": 5.4, "centre_eV": -3.97, "lower_mark_eV": -4.8, "upper_mark_eV": -3.2}}, "states_at_the_fermi_level_per_eV_per_atom": 0.37, "mean_states_per_eV_per_atom_in_ranges_from_the_fermi_level": {"−1.5 to 0 eV": 0.26, "−0.3 to 0 eV": 0.39, "0 to 0.3 eV": 0.41, "0 to 1.5 eV": 0.44}, "shares_at_the_fermi_level_percent": {"Ca 3d": 58, "C 2p": 21, "S 3p": 1, "the rest": 19}, "states_at_the_fermi_level_per_eV_per_atom_of_its_element": {"Ca 3d": 0.44, "C 2p": 0.2, "S 3p": 0.034}}, "ground_state": {"method": "r²SCAN", "program": "our DFT code", "energy_above_hull_meV_per_atom": 119, "magnetic_order": "ferromagnetic", "kind_of_order_is_decided_in_this_method": false}, "notes_on_the_results": {"notes": ["Part of C 2p lies far down, among the s bands, which pull its lower mark down to −9.4 eV, and can pull its centre too, which comes out at −4.73 eV, so neither is given as a value.", "Within 1.5 eV of the Fermi level the density of states, per eV and atom and averaged over about 0.1 eV, is highest (0.64) at +1.35 eV. Within 1.5 eV of the Fermi level it is lowest (0.091) at the lower end of that range.", "The remaining notes are on the crystal's structure and ground state.", "The magnetic order is undecided, since no order with opposed spins was tried. DFT often gives a metal weak moments that the real one lacks, so this one's may not be real."]}, "run_times": {"this_property": ["Our DFT code, r²SCAN single point with density of states, 2 runs (10 atoms, 10×10×10 k-mesh, 19×19×19 k-mesh for the density of states, spin-polarised): 8.6 min each on 16 vCPUs (AMD EPYC).", "Of these, the runs added for the analysis of the shells (methods run: r²SCAN) used 2.3 vCPU-hours.", "Of these, the runs added for the analysis of the Fermi level (methods run: r²SCAN) used 2.3 vCPU-hours.", "A calculation may also rest on runs that weren't added for it."]}}